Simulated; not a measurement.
{"subject": "Diffusion of one Si adatom on Ta(100)", "series": ["Adatoms on Ta(100), in which the adatom changes", "Si adatoms on metals' bcc (100) faces, in which the substrate's metal changes"], "substrate": "The cell has Ta₉₆ and one adatom, in 13.18 × 13.18 Å at 90°, and is 23.7 Å high. It was cut from the bcc crystal (a = 3.294 Å in r²SCAN+rVV10), and its lowest 32 atoms are held. The clean slab was relaxed in each semilocal method, also from one random shake, which found nothing lower by over 0.02 eV. No other reconstruction was tried, whatever the real face does.", "method": {"r²SCAN+rVV10": "Plane-wave PAW in the DFT code, with a cutoff of 450 eV (the middle of a smooth one), 3 × 3 k-points centred on Γ, Gaussian smearing of 0.15 eV extrapolated to zero, and a dipole correction. Sites and saddles were run without spin, unless a test of each found a lower magnetic state. Each site and saddle is converged to 0.03 eV/Å on DFT's own forces, and each saddle's DFT curvature along its path is negative or nearly zero, unless a doubt says otherwise. Forces had an SCF tolerance of 1e-6 eV an atom, which is looser than the default. Each energy had the default, and the program's search for lower electronic states.", "PBEsol": "Converged in the same way at its own lattice constant (-0.4%), with a cutoff of 420 eV. Its points began at r²SCAN+rVV10's, and it had no search of its own for other sites or paths.", "RPBE": "Converged in the same way at its own lattice constant (+1.4%), with a cutoff of 420 eV. Its points began at r²SCAN+rVV10's, and it had no search of its own for other sites or paths.", "search": "The learned potential PET-MAD-S v1.6.0, corrected to this case's 19 r²SCAN+rVV10 points, proposed the structures. From 5 unlike places it found 1 site and traced 1 path between sites, and 2 exchanges with one surface atom, of which DFT followed the lowest if it came within about 0.6 eV of the hops. Every energy here is DFT's, but which sites a saddle joins, and the stability of each point in other directions, rest on that corrected potential.", "left_out": "The energies have no zero-point or thermal part, and no spin–orbit coupling. The cell is neutral, and the surface has no defects but those named."}, "known_errors": ["Against 87 measured barriers on flat faces, mostly of metals, r²SCAN+rVV10's median error is 26% (0.08 eV), more often too high than too low, which misses our mark of 20%. Between cases that share an adatom or a substrate and differ by over 0.1 eV, it has the right order in 169 of 186 pairs, with a mean error of 47% of the mean difference. The measurements have errors too, and those of different laboratories sometimes differ severalfold. On the 67 that all three have, the median errors are 25% in r²SCAN+rVV10, 26% in PBEsol and 19% in RPBE.", "Against 26 measured adsorption energies of metal atoms, nearly all on metals, r²SCAN+rVV10's median error is 26% (0.53 eV; always guessing the measured median gives 15%), and it binds too strongly in 21. That misses our mark of 10%.", "A harder search from other starts, begun on another potential, was made for 24 random cases of this sort. It changed none of 31 barriers by over 0.03 eV, and 2 more had a value in only one of the searches. Rearranged structures are only met by chance, and it met one over 0.1 eV below the usual search's lowest in 1 of those cases. In one its lowest site was 1.6 eV (20%) higher.", "In 15 random cases on flat metals, two more layers with a finer k-mesh and more vacuum changed barriers by a mean of 0.01 eV (2% of their mean size) and at most 0.03 eV, and adsorption energies by a mean of 0.04 eV (1% or less of their mean size) and at most 0.14 eV. In 1 case the larger cell gave no barrier. In one more the two cells' lowest sites were unlike structures, 2.8 eV apart.", "In 11 random cases on flat metals, a wider cell changed barriers by a mean of 0.01 eV (3% of their mean size) and at most 0.07 eV, and adsorption energies by a mean of 0.04 eV (1% of their mean size) and at most 0.11 eV. In one more the two cells' lowest sites were unlike structures, 1.1 eV apart."], "meanings": "An adsorption energy is from the clean slab and the free atom, and is negative where the atom binds. A barrier for hopping is the highest saddle on the lowest route that was found from the adatom's lowest site to a copy of it, less that site's energy. A structure counts as rearranged, and not as a site, if an atom of the slab has left its place, or if the adatom lies over 2 Å below where it would touch the slab from above (by covalent radii). In an exchange the adatom takes a surface atom's place, and that atom becomes the adatom. Its barrier also counts from the lowest site.", "energies_eV": {"barrier for hopping, in the easiest direction": {"r²SCAN+rVV10": 2.459, "PBEsol": 2.349, "RPBE": 2.212}, "barrier for exchange with a surface atom": {"r²SCAN+rVV10": 2.583, "PBEsol": 2.416, "RPBE": 2.344}, "adsorption energy": {"r²SCAN+rVV10": -7.036, "PBEsol": -7.037, "RPBE": -6.226}, "energy after an exchange, from the adatom's lowest site": {"r²SCAN+rVV10": 1.994}}, "agreement_between_methods": ["The barrier for hopping spans 0.247 eV among these 3 methods, or 11% of their mean size.", "The adsorption energy spans 0.811 eV among these 3 methods, or 12% of their mean size.", "Of the easiest hop and exchange, the easiest hop is lower in r²SCAN+rVV10, PBEsol and RPBE.", "They agree on the sign of each energy that more than one of them gives."], "rates_per_second": {"about": "At 25, 100, 250 and 400 °C, for crossing one copy of that saddle from the site that its barrier counts from, by transition-state theory with no tunnelling or recrossing. Every method takes r²SCAN+rVV10's prefactors, which treat the adatom alone, on a held slab, as a quantum harmonic oscillator. The prefactors haven't been checked against measurements, and an error of 0.1 eV in a barrier changes a rate 49-fold at 25 °C and 5.6-fold at 400 °C.", "hopping, in the easiest direction": {"prefactor": "9.1e12, 8.9e12, 8.7e12, 8.6e12 (from vibrations of 8.9, 8.9 and 9.0 THz at the site, and 7.8 and 10.8 THz across the saddle)", "r²SCAN+rVV10": "2.5e-29, 5.5e-21, 1.8e-11, 3.3e-6", "PBEsol": "1.8e-27, 1.7e-19, 2.0e-10, 2.2e-5", "RPBE": "3.7e-25, 1.2e-17, 4.3e-9, 2.4e-4", "fastest_over_slowest": "1.5e4, 2.2e3, 2.4e2, 71"}, "exchange with a surface atom": {"prefactor": "9.1e12, 8.9e12, 8.7e12, 8.6e12 (assumed to be that for hopping in the easiest direction, so these rates may be tenfold off or more)", "r²SCAN+rVV10": "2.0e-31, 1.2e-22, 1.1e-12, 3.9e-7", "PBEsol": "1.3e-28, 2.1e-20, 4.6e-11, 7.0e-6", "RPBE": "2.2e-27, 1.9e-19, 2.3e-10, 2.4e-5", "fastest_over_slowest": "1.1e4, 1.7e3, 2.0e2, 62"}}, "routes_in_r²SCAN+rVV10": {"barrier for hopping, in the easiest direction": "Routes of this height span the whole plane. On the corrected potential one of them has 1 move, of 3.3 Å, and advances by (3.3, 0.0) Å.", "barrier for exchange with a surface atom": "On the corrected potential the Ta atom that is pushed out ends 4.2 Å from where the adatom was."}, "sites_and_saddles_in_r²SCAN+rVV10": {"lowest site": {"place": "a fourfold hollow", "nearest_neighbours_A": "4 Ta at 2.60, 1 Ta at 2.76", "height_over_the_clean_slab's_outermost_atom_A": 1.27, "most_displaced_atom_of_the_slab": "Ta, by 0.09 Å", "adatom's_Bader_charge_e": -1.16, "adatom's_Hirshfeld_moment_muB": 0.0, "change_in_the_work_function_eV": 0.09, "atoms_around_the_adatom_A": "Si 0.00 0.00 0.00; Ta 1.64 1.64 -1.18; Ta 1.64 -1.64 -1.18; Ta -1.64 1.64 -1.18; Ta -1.64 -1.64 -1.18; Ta 0.00 0.00 -2.76"}, "saddle of the hop": {"energy_over_the_lowest_site_eV": 2.459, "place": "a bridge", "nearest_neighbours_A": "2 Ta at 2.46", "height_over_the_clean_slab's_outermost_atom_A": 1.47, "most_displaced_atom_of_the_slab": "Ta, by 0.38 Å", "adatom's_Bader_charge_e": -0.67, "adatom's_Hirshfeld_moment_muB": 0.0, "change_in_the_work_function_eV": 0.09, "adatom's_rough_share_of_the_motion_along_the_path": 0.93, "atoms_around_the_adatom_A": "Si 0.00 0.00 0.00; Ta 0.00 -2.02 -1.40; Ta 0.00 2.02 -1.40; Ta 1.60 0.00 -2.77; Ta -1.60 0.00 -2.77; Ta 3.25 1.70 -1.46; Ta 3.25 -1.70 -1.46; Ta -3.25 -1.70 -1.46; Ta -3.25 1.70 -1.46"}, "saddle of the exchange": {"energy_over_the_lowest_site_eV": 2.583, "nearest_neighbours_A": "1 Ta at 2.51, 1 Ta at 2.59, 2 Ta at 2.69", "height_over_the_clean_slab's_outermost_atom_A": 0.69, "most_displaced_atom_of_the_slab": "Ta, by 1.54 Å, with its neighbours 1 Si at 2.59, 1 Ta at 2.62, 2 Ta at 2.70 Å", "adatom's_Bader_charge_e": -1.02, "adatom's_Hirshfeld_moment_muB": 0.0, "change_in_the_work_function_eV": 0.05, "adatom's_rough_share_of_the_motion_along_the_path": 0.52, "atoms_around_the_adatom_A": "Si 0.00 0.00 0.00; Ta 0.82 -0.82 -2.22; Ta -1.83 1.83 0.10; Ta -0.89 -2.46 -0.64; Ta 2.46 0.89 -0.64; Ta -2.44 -0.62 -1.97; Ta 0.62 2.44 -1.97; Ta 2.38 -2.37 -0.71; Ta -0.88 0.88 -3.81"}, "end of the exchange": {"energy_over_the_lowest_site_eV": 1.994, "nearest_neighbours_A": "1 Ta at 2.52, 1 Ta at 2.53, 2 Ta at 2.65, 1 Ta at 2.89, 1 Ta at 2.93", "height_over_the_clean_slab's_outermost_atom_A": -0.17, "most_displaced_atom_of_the_slab": "Ta, by 2.21 Å, with its neighbours 1 Si at 2.53, 3 Ta at 2.69, 1 Ta at 2.88 Å", "place": "in the place of the atom that it pushed out", "adatom's_Bader_charge_e": -1.02, "adatom's_Hirshfeld_moment_muB": 0.0, "change_in_the_work_function_eV": -0.1, "atoms_around_the_adatom_A": "Si 0.00 0.00 0.00; Ta 1.51 -1.51 -1.33; Ta -1.51 1.51 1.35; Ta 1.42 1.87 -1.23; Ta -1.87 -1.42 -1.23; Ta -1.82 1.82 -1.30; Ta -0.18 0.18 -2.92; Ta -0.19 -3.08 0.15; Ta 3.08 0.19 0.15; Ta -0.32 3.68 0.31; Ta -3.68 0.32 0.31"}}, "clean_surface": {"work_function_eV": {"r²SCAN+rVV10": 3.9, "PBEsol": 3.87, "RPBE": 3.62}, "top_layer's_d_band_centre_from_the_Fermi_level_eV": {"r²SCAN+rVV10": {"Ta": 0.92}}}, "free_atom": {"moment_muB": {"r²SCAN+rVV10": 2.0, "PBEsol": 2.0, "RPBE": 2.0}}, "run_times": ["r²SCAN+rVV10 relaxation of a bulk metal in the DFT code (1 atoms): 12 s on 8 vCPUs (AMD EPYC).", "r²SCAN+rVV10 relaxation of a clean slab (96 atoms): 1,426 s on 16 vCPUs (AMD EPYC).", "search for sites and paths on the learned potential PET-MAD-S v1.6.0 (97 atoms): 112 s on 8 vCPUs (Intel Xeon).", "r²SCAN+rVV10 single points that steer the search in the DFT code, 3 runs (97 atoms): 12 to 24 s each on one H100.", "search for sites and paths on the learned potential PET-MAD-S v1.6.0, corrected to the DFT points so far, 3 runs (97 atoms): 114 to 540 s each on 8 vCPUs (Intel Xeon).", "r²SCAN+rVV10 points that settle a minimum, and its search for lower states, in the DFT code, 2 runs (97 atoms): 69 to 101 s each on one H100.", "r²SCAN+rVV10 points that settle a saddle, and its search for lower states, in the DFT code, 2 runs (97 atoms): 79 to 85 s each on one H100.", "r²SCAN+rVV10 single point of a clean slab, with the search for lower states, in the DFT code (96 atoms): 3,203 s on 16 vCPUs (AMD EPYC).", "r²SCAN+rVV10 states of a free atom in the DFT code (1 atoms): 172 s on 8 vCPUs (AMD EPYC).", "r²SCAN+rVV10 single points for the adatom's vibrations in the DFT code, 2 runs (97 atoms): 32 to 42 s each on one H100.", "PBEsol relaxation of a bulk metal in the DFT code (1 atoms): 8 s on 8 vCPUs (AMD EPYC).", "PBEsol relaxation of a clean slab, 2 runs (96 atoms): 50 to 502 s each on 16 vCPUs (AMD EPYC).", "PBEsol single point of a clean slab, with the search for lower states, in the DFT code (96 atoms): 601 s on 16 vCPUs (AMD EPYC).", "PBEsol states of a free atom in the DFT code (1 atoms): 39 s on 8 vCPUs (AMD EPYC).", "PBEsol points that settle a minimum, and its search for lower states, in the DFT code (97 atoms): 42 s on one H100.", "PBEsol points that settle a saddle, and its search for lower states, in the DFT code, 2 runs (97 atoms): 48 to 59 s each on one H100.", "RPBE relaxation of a bulk metal in the DFT code (1 atoms): 9 s on 8 vCPUs (AMD EPYC).", "RPBE relaxation of a clean slab, 2 runs (96 atoms): 108 to 612 s each on 16 vCPUs (AMD EPYC, Intel Xeon).", "RPBE single point of a clean slab, with the search for lower states, in the DFT code (96 atoms): 774 s on 16 vCPUs (Intel Xeon).", "RPBE states of a free atom in the DFT code (1 atoms): 31 s on 8 vCPUs (AMD EPYC).", "RPBE points that settle a minimum, and its search for lower states, in the DFT code (97 atoms): 83 s on one H100.", "RPBE points that settle a saddle, and its search for lower states, in the DFT code, 2 runs (97 atoms): 44 to 51 s each on one H100."]}